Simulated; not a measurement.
{"formula": "SrPuH2Cl8", "space_group": "C2/m", "property": "magnetic ground state among collinear orders", "method": {"name": "r²SCAN+rVV10", "program": "dft", "known_error": "On compounds of Ce, Yb and the actinides in our tests, it told rightly whether a magnet has a net moment or is an antiferromagnet in 29 of 41, and gave moments to 30 of 43 that have no magnetic order."}, "notes": ["The moments are spins alone, and a site's is that within a sphere whose radius is about 0.4 of its atom's shortest bond.", "The values with spin–orbit coupling rest on a further run, with no atom moved and the spins started along c. All the others leave it out. A small change in an actinide's spin doesn't show that the coupling matters little.", "A partly filled 5f shell has several states in r²SCAN, and a calculation can end in one that is up to 0.1 eV per atom above the lowest, with another gap and another ranking of the magnetic orders.", "The moments on plutonium are the spins alone, without the orbital moment, which opposes the spin and is usually as large or larger. The real moments on plutonium, and their order, may be quite different, or they may vanish.", "r²SCAN puts the filled 5f levels of plutonium too high and the empty ones too low, so the real gap may be much wider than r²SCAN's, as it was by 1.5 to 2 eV in our tests of three dioxides."], "caution": "Some of these results are doubtful; see the notes after them.", "structure": {"cell": {"a": 10.466, "b": 7.406, "c": 8.364, "beta": 93.69}, "sites": [["Sr", "2a", 0, 0, 0], ["Pu", "2c", 0, 0, 0.5], ["H", "4i", 0.2706, 0, 0.793], ["Cl", "4i", 0.2448, 0, 0.5477], ["Cl", "4i", 0.2835, 0, 0.9531], ["Cl", "8j", 0.0007, 0.2393, 0.7317]], "relaxed_in": "r²SCAN+rVV10", "starting_structure": "a calculated one from the Alexandria database"}, "values": {"magnetic_order": "ferromagnetic", "kind_of_order_is_decided_in_this_method": false, "net_moment_μB_per_formula_unit": 4.0, "magnetisation_T": 0.14, "site_moments_μB": {"Pu": 3.84}, "with_spin_orbit": {"sizes_of_spin_moments_μB": {"Pu": 3.66}, "net_spin_moment_μB_per_formula_unit": 3.85}, "without_it_on_the_same_k_points": {"sizes_of_spin_moments_μB": {"Pu": 3.84}, "net_spin_moment_μB_per_formula_unit": 4.0}, "list_of_orders": [{"order": "parallel spins", "energy_meV_per_magnetic_atom": 0}, {"order": "spins opposed in none of the Pu–Pu pairs at 6.41 Å and all at 8.36 Å", "energy_meV_per_magnetic_atom": 0.0}, {"order": "spins opposed in half of the Pu–Pu pairs at 6.41 Å and none at 8.36 Å", "energy_meV_per_magnetic_atom": 0.1}, {"order": "spins opposed in half of the Pu–Pu pairs at 6.41 Å and all at 8.36 Å", "energy_meV_per_magnetic_atom": 0.1}, {"order": "spins opposed in all of the Pu–Pu pairs at 6.41 Å and all at 8.36 Å", "energy_meV_per_magnetic_atom": 0.3}]}, "ground_state": {"method": "r²SCAN+rVV10", "program": "dft", "energy_above_hull_meV_per_atom": 55}, "notes_on_the_results": {"notes": ["By their coarse meshes of k-points, the list's energies can be several meV off.", "The lowest orders that were compared lie within 1 meV per magnetic atom of each other, so in this method the crystal would order only below about 10 K, if at all, unless other pairs of spins couple more strongly.", "The crystal's relaxation moved far from the starting structure.", "The crystal's relaxation began in space group P-1 with 12 atoms in the primitive cell, and ended within 0.03 Å of the higher symmetry of space group C2/m.", "The magnetic order is undecided, since the lowest states are too close to rank with confidence. One of them has opposed spins and no net moment, and the values are for another.", "This is the lowest state found from ten collinear starts. The list's distances and energies, per Pu, are from rougher runs with fewer k-points, on the structure relaxed from parallel spins. With the two compared states relaxed and with the full k-points, the best other state lies within 0.1 meV per Pu of it. The gap depends on the order: in r²SCAN+rVV10 and on the same k-points, another state, with opposed spins and no net moment, has a gap that is 0.05 eV wider. The list leaves out further states, from +0.3 up."]}}